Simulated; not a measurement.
{"formula": "CaPd2Ag4", "space_group": "I4/mmm", "property": "optical response and colour of a metal", "method": {"name": "r²SCAN", "program": "dft", "known_error": "In our tests on 21 metals, its reflectance near 633 nm missed the measured one by 4 percentage points in the median, but by 19 to 28 in copper, TiN and AuAl₂, and in an earlier test by 38 in VN."}, "notes": ["The spectrum is that of independent particles, without local fields or spin–orbit coupling. The free electrons' damping isn't calculated, but taken as 0.1 eV. The transitions between bands are smeared by 0.1 eV, and their lifetimes, which would smooth peaks and dips, are left out.", "A reflectance is a flat surface's at normal incidence, and the colour is that of its mirror reflection in daylight. They and ε are means over polarisations. The film is free-standing and has that mean ε, and the sunlight is AM1.5G. The sphere is far smaller than the wavelength, and a value for a range is a mean over photon energy.", "r²SCAN puts the filled d bands of Ag too high, so any transitions from them begin too low, in a true metal by some tenths of an eV.", "The lowest plasmon is taken as the first energy at which ε₁ rises through zero with an ε₂ under 2, or under 5 if that zero is sharp. The strongest peak of energy loss can lie far higher."], "values": {"unscreened_plasma_energy_of_free_electrons_eV": 5.0, "least_unscreened_plasma_energy_over_polarisations_eV": 4.39, "polarisation_of_plasmon_and_onset": "across c", "lowest_plasmon_eV": 7.92, "interband_onset_eV": null, "reflectance_percent": {"450 nm": 48, "550 nm": 56, "633 nm": 63, "650 nm": 64}, "permittivity_at_633_nm": {"ε1": -8.5, "ε2": 12}, "interband_ε2": {"0.5 eV": 43, "0.75 eV": 50, "1 eV": 35, "1.25 eV": 26, "1.5 eV": 21, "2 eV": 11, "3 eV": 8.0, "5 eV": 4.1}, "plasmonic_quality_−ε1/ε2_at_633_nm": 0.74, "colour_CIELAB": {"L*": 80, "a*": 3, "b*": 8, "C*": 9}, "sunlight_absorbed_by_an_opaque_piece_percent": 34, "daylight_through_a_10_nm_film_percent": 38, "width_of_hyperbolic_range_eV": 0.0, "absorption_of_a_small_sphere_in_water_um2_per_um3": {"400 to 700 nm": 27, "700 to 1350 nm": 4.8}, "mean_interband_ε2_from_800_to_2500_nm": 36}, "structure": {"cell": {"a": 6.912, "c": 5.42}, "sites": [["Ca", "2a", 0, 0, 0], ["Pd", "4d", 0, 0.5, 0.25], ["Ag", "8h", 0.301, 0.301, 0]], "relaxed_in": "r²SCAN", "starting_structure": "a calculated one from the Alexandria database"}, "ground_state": {"method": "r²SCAN", "program": "dft", "energy_above_hull_meV_per_atom": 71, "magnetic_order": "none"}, "notes_on_the_results": {"notes": ["The free electrons' plasma energy is 5.00 eV (5.3 across c and 4.4 along c). The plasmon is given for light polarised across c, where the crystal conducts best. With the transitions between bands, the lowest plasmon lies at 7.92 eV, where that polarisation's ε₁ rises through zero and ε₂, with the free electrons' part, is 1.4. By axis, the lowest plasmons are: 7.92 eV across c and 7.65 eV (a zero at 0.53 eV is too damped) along c.", "For light polarised across c, the ε₂ of the transitions between bands is already over 1 at 0.3 eV, the lowest energy that is looked at, so no onset is given. A clear window, in which it stays under 1 just above the plasmon, is looked for only where the plasmon lies under 5 eV.", "At 633 nm, by axis, ε is −6.4 + 12i across c and −13 + 12i along c. Depending on the polarisation, it reflects 59% across c and 72% along c, a contrast of 13 points.", "The absorption of a small sphere of it in water has no strong, clear peak between 0.5 and 5 eV, but rises to 85 μm² per μm³ by 5 eV. The sphere's plasmon needs ε₁ near −3.5 and a small ε₂.", "From 6.30 eV to 6.63 eV, ε₁ is negative for one polarisation and positive for another, and that is the widest of several such stretches. But to count as hyperbolic it has to be larger in size than ε₂ in both, and no such range is 0.05 eV wide. Within that stretch it comes nearest at 6.44 eV, where ε is −0.90 + 2.9i across c and 0.19 + 2.9i along c."]}, "run_times": {"this_property": ["r²SCAN single point with independent-particle optics (7 atoms, 8×8×8 k-mesh, 116 bands, k·p interpolation between the k-points): 72 s on 4 vCPUs (AMD EPYC)."]}}